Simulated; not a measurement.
{"formula": "Ca3BiAs", "space_group": "Pmmn", "property": "lattice thermal conductivity", "of": {"temperature_K": 300}, "method": {"name": "the phonons' Boltzmann equation with three-phonon, four-phonon and isotope scattering, and wave-like tunnelling between branches, on forces from r²SCAN+rVV10", "program": "The DFT code, phono3py 4.13 and FourPhonon 1.3, with our own scripts for the force constants", "known_error": "In our test of r²SCAN near 300 K on 7 crystals with such strongly damped phonons, it was typically a factor of 1.4 from the measured value, and mostly too low."}, "notes": ["The crystal is taken as perfectly ordered, and any mixing of its elements on one kind of site, as in a solid solution, would usually lower the conductivity, and greatly if their masses differ widely.", "The conductivity is a mean over directions, for the perfect lattice as it is at 0 K, whether or not that survives to this temperature.", "The force constants were fitted to the forces in 128 randomly displaced supercells, with Born charges found by perturbation theory with r²SCAN.", "The strongest bonds set the cubic forces' share, which says little of a loosely held atom.", "The carriers' medians are weighted by the heat that each mode carries, and that of the free path needn't be the product of the other two. These medians follow whichever modes still carry the heat, so more scattering can raise them.", "Branches are counted from the lowest at each wavevector.", "The phonons' mesh has 945 wavevectors, and a listed mode's share of the heat is that of all its equivalent wavevectors together. The modes nearest Γ also stand for the longer waves that the mesh misses, so their shares, and those of the lowest frequencies, depend on the mesh. The four-phonon rates are sampled at random, so the lifetime and share of a mode that is scattered mostly that way can be far off.", "Tunnelling between branches is in the conductivity, and is left out of the shares of the heat and of the medians.", "An element's sites are numbered in the order in which the structure lists them.", "Wavevectors q are in the reciprocal axes of the conventional cell.", "The vibrations are calculated without spin–orbit coupling, which can shift them with such heavy atoms.", "The remaining notes are on the crystal's structure and ground state.", "Without spin–orbit coupling, the gap in r²SCAN+rVV10 of a compound of Pb, Bi or Po can be far wider than the real one, as it is in PbTe and Bi₂Te₃.", "With spin–orbit coupling a gap in r²SCAN+rVV10 is usually too narrow, so it needn't be nearer the real one than the gap without."], "caution": "Some of these results are doubtful; see the notes after them.", "values": {"conductivity_W_per_m_K": 0.91, "conductivity_by_axis_W_per_m_K": {"a": 1.0, "b": 1.0, "c": 0.67}, "isotopically_pure_conductivity_W_per_m_K": 0.92, "conductivity_in_100_nm_grains_W_per_m_K": 0.76, "conductivity_by_axis_within_one_100_nm_grain_W_per_m_K": {"a": 0.85, "b": 0.9, "c": 0.52}, "frequency_below_which_heat_is_carried_in_100_nm_grains_cm-1": {"50%": 78, "90%": 184}, "percent_of_heat_by_the_lowest_three_branches_in_100_nm_grains": 38, "lattice_thermal_diffusivity_mm2_per_s": 0.69, "isochoric_heat_capacity_MJ_per_m3_K": 1.31, "heat_carriers": {"median_free_path_nm": 4.6, "median_speed_km_per_s": 1.7, "median_lifetime_ps": 3.8, "percent_of_heat_capacity_that_carries_half_the_heat": 2.4}, "frequency_below_which_heat_is_carried_cm-1": {"50%": 51, "90%": 172}, "percent_of_heat_by_frequency_cm-1": {"0 to 25": 29, "25 to 50": 20, "50 to 75": 8, "75 to 100": 9, "100 to 125": 12, "125 to 150": 6, "150 to 175": 6, "175 to 200": 3, "200 to 225": 4, "over 225": 3}, "percent_of_heat_by_branch": {"1": 19, "2": 23, "3": 7, "4": 1, "5": 2, "6": 1, "7 to 30": 46}, "modes_that_carry_the_most_heat": [{"branch": 1, "at": "q = (1/15, 0, 1/7)", "equivalent_wavevectors": 4, "frequency_cm-1": 14, "speed_km_per_s": 1.9, "lifetime_ps": 74, "percent_of_heat": 3.2}, {"branch": 2, "at": "q = (0, 1/9, 0)", "equivalent_wavevectors": 2, "frequency_cm-1": 12, "speed_km_per_s": 2.4, "lifetime_ps": 67, "percent_of_heat": 2.8}, {"branch": 2, "at": "q = (0, 0, 1/7)", "equivalent_wavevectors": 2, "frequency_cm-1": 15, "speed_km_per_s": 2.8, "lifetime_ps": 50, "percent_of_heat": 2.8}, {"branch": 2, "at": "q = (1/15, 0, 0)", "equivalent_wavevectors": 2, "frequency_cm-1": 14, "speed_km_per_s": 2.8, "lifetime_ps": 53, "percent_of_heat": 2.7}, {"branch": 2, "at": "q = (0, 1/9, 1/7)", "equivalent_wavevectors": 4, "frequency_cm-1": 19, "speed_km_per_s": 2.6, "lifetime_ps": 28, "percent_of_heat": 2.3}, {"branch": 1, "at": "q = (1/15, 0, 0)", "equivalent_wavevectors": 2, "frequency_cm-1": 12, "speed_km_per_s": 2.4, "lifetime_ps": 62, "percent_of_heat": 2.3}, {"branch": 2, "at": "q = (1/15, 1/9, 0)", "equivalent_wavevectors": 4, "frequency_cm-1": 18, "speed_km_per_s": 2.5, "lifetime_ps": 26, "percent_of_heat": 1.9}, {"branch": 1, "at": "q = (0, 1/9, 0)", "equivalent_wavevectors": 2, "frequency_cm-1": 12, "speed_km_per_s": 2.2, "lifetime_ps": 52, "percent_of_heat": 1.8}], "heat_capacity_weighted_anharmonic_linewidth_percent_of_frequency": 5.9, "that_linewidth_without_four_phonon_scattering_percent": 2.5, "cubic_forces_at_classical_thermal_displacements_percent_of_harmonic": 18, "four_phonon_percent_of_heat_carrying_phonons_scattering": 19, "tunnelling_percent_of_conductivity": 15}, "structure": {"origin_choice": 2, "cell": {"a": 4.583, "b": 7.231, "c": 9.14}, "sites": [["Ca", "2a", 0.25, 0.25, 0.0728], ["Ca", "4e", 0.25, 0.0098, 0.6611], ["Bi", "2b", 0.25, 0.75, 0.1514], ["As", "2a", 0.25, 0.25, 0.3951]], "relaxed_in": "r²SCAN+rVV10", "starting_structure": "a calculated one from the Alexandria database"}, "ground_state": {"method": "r²SCAN+rVV10", "program": "dft", "energy_above_hull_meV_per_atom": 0, "magnetic_order": "none"}, "notes_on_the_results": {"notes": ["The conductivity would be 57% higher without four-phonon scattering, and unchanged in the relaxation-time approximation. The rise without four-phonon scattering is more than those collisions' share suggests, partly since it rests on modes with little other scattering, which are sampled coarsely.", "Our own correction for the longest sound waves, which phono3py's mesh samples poorly, gives 10% of the conductivity.", "The grains' walls are taken to scatter every phonon. The conductivity in grains includes 0.14 W/(m K) of tunnelling, which was calculated again with the walls' scattering added to the modes' widths. The values by axis within one grain include tunnelling.", "Tunnelling isn't calculated again for the mean values without four-phonon scattering and with one isotope of each element, but is held at 0.14 W/(m K).", "By the fitted force constants, the lowest optical mode at Γ is 29 cm⁻¹, moving the atoms mostly along b, with 80% of its kinetic energy on Ca (73% on Ca1) and 20% on Bi; and the lowest mode of the waves that double the cell, at q = (0, 0, 1/2), is 31 cm⁻¹, moving the atoms mostly along b, with 68% of its kinetic energy on Bi and 30% on Ca (27% on Ca1). Under 40 cm⁻¹ the fit can be off by tens of cm⁻¹, and can hide a weak instability. A mode can be low because its atoms are heavy, so these shares needn't show which atom is held most loosely.", "At 300 K its phonons are strongly damped. Heat then also shifts their frequencies, which is left out, and can change the value by a third or more.", "A separate calculation of its harmonic spectrum, by frozen waves, found no imaginary mode at its own wavevectors."]}, "run_times": {"this_property": ["Drawing of randomly displaced supercells: 2 s on 4 vCPUs (AMD EPYC).", "r²SCAN+rVV10 single point, 132 runs: from 8 s (30 atoms, 2×2×2 k-mesh) to 27 s (50 atoms, 2×2×2 k-mesh) on 16 vCPUs (AMD EPYC), summing to 33 min.", "r²SCAN DFPT permittivity and Born charges with their ground state (10 atoms, 90 k-points, further k-points of its own for the field's response): 61 s on 16 vCPUs (AMD EPYC).", "phono3py and FourPhonon, phonon Boltzmann transport with three-phonon scattering and randomly sampled four-phonon processes, after a fit of force constants to given forces (10 atoms, 945 three-phonon q-points): 2.8 min on 16 vCPUs (AMD EPYC).", "Together these used 9.8 vCPU-hours."]}}